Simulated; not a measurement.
{"formula": "Ho2Ti3Si4", "space_group": "P4_12_12", "property": "orbital make-up of the electronic states", "method": {"name": "r²SCAN, with Löwdin's projections of the states", "program": "our DFT code", "known_error": "In our tests on 61 crystals, our DFT code and VASP agreed within 0.05 eV on a centre and 1 point on a share nine times in ten, but another choice of orbitals often changes a share by 10 to 60% of itself, and typically moves a centre by 0.1 eV, or by 0.3 for an early metal's d and 0.7 for a metal's p."}, "notes": ["Our DFT code projects the states on free atoms' orbitals, made orthogonal by Löwdin's method, and our own script averages over energy, so counts and shares are approximate.", "A shell's centre is the mean energy of the middle 80% of its filled states, over all its element's atoms, and its marks are the means around their 10% and 90% points. Its count includes its share of the bonds, so a formally empty shell has one too.", "Energies are from the Fermi level, and states are counted down to −17 eV. A shell may have gaps between its marks, so its centre is a mean and needn't be a level. Weight in a distant band can pull a mark far out, and the centre too.", "Densities of states are of both spins, and are converged to about 5%, except beside narrow peaks and in dips. Those at the Fermi level are averaged over about 0.1 eV, so beside a steep edge they take in its tail.", "The rest of the states lies in shells that aren't named, such as most elements' outer s, or in no orbital, as between the atoms. Most metals' empty p shells aren't projected on, so their neighbours' counts and shares take in part of that weight.", "The d shell of Ho is wide enough to take in part of the neighbours' states, so its weight in the filled states and at the Fermi level can be too high.", "The remaining notes are on the crystal's structure and ground state.", "Ho is calculated as trivalent, with its 4f electrons held in the core, so their moment and levels are left out. Its PAW file is pslibrary's, regenerated with an added f projector that was set by agreement with VASP.", "r²SCAN can give a metal moments that are too large, or that the real one lacks, and can choose the wrong order."], "structure": {"cell": {"a": 7.027, "c": 12.892}, "sites": [["Ho", "8b", 0.0005, 0.3407, 0.0338], ["Ti", "4a", 0.6719, 0.6719, 0], ["Ti", "8b", 0.008, 0.1527, 0.6241], ["Si", "8b", 0.0474, 0.7092, 0.9358], ["Si", "8b", 0.1305, 0.2043, 0.8167]], "relaxed_in": "r²SCAN", "starting_structure": "a measured one from the Crystallography Open Database"}, "values": {"filled_shells": {"Ho 5d": {"electrons_per_atom": 2.4, "centre_eV": -2.46, "lower_mark_eV": -7.3, "upper_mark_eV": -0.4}, "Ti 3d": {"electrons_per_atom": 2.9, "centre_eV": -1.48, "lower_mark_eV": -4.5, "upper_mark_eV": -0.2}, "Si 3p": {"electrons_per_atom": 3.1, "centre_eV": -2.76, "lower_mark_eV": -5.5, "upper_mark_eV": -1.2}}, "states_at_the_fermi_level_per_eV_per_atom": 0.61, "mean_states_per_eV_per_atom_in_ranges_from_the_fermi_level": {"−1.5 to 0 eV": 0.6, "−0.3 to 0 eV": 0.66, "0 to 0.3 eV": 0.6, "0 to 1.5 eV": 0.52}, "shares_at_the_fermi_level_percent": {"Ti 3d": 64, "Ho 5d": 22, "Si 3p": 8, "the rest": 7}, "states_at_the_fermi_level_per_eV_per_atom_of_its_element": {"Ho 5d": 0.6, "Ti 3d": 1.18, "Si 3p": 0.11}}, "ground_state": {"method": "r²SCAN", "program": "our DFT code", "energy_above_hull_meV_per_atom": 0, "magnetic_order_without_4f_moments": "ferromagnetic"}, "notes_on_the_results": {"notes": ["Within 1.5 eV of the Fermi level the density of states, per eV and atom and averaged over about 0.1 eV, is highest (0.94) at −0.40 eV. It stays above half of that from −0.93 to +0.53 eV. Within 1.5 eV of the Fermi level it is lowest (0.34) at +0.95 eV."]}, "run_times": {"this_property": ["Our DFT code, r²SCAN single point with density of states (36 atoms, 75 k-points, 500-point k-mesh for the density of states, spin-polarised): 7.7 min on 16 vCPUs (AMD EPYC)."]}}